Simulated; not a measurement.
{"about": "The threshold displacement energy is the least kinetic energy that one atom of a crystal has to be given for a defect to be left behind. It decides which ions and electrons damage the crystal in plasma etching, ion implantation and electron microscopy, and it depends strongly on the direction of the kick.", "case": "N, bonded to 4 Ga, in GaN (wurtzite structure), kicked in one direction (about 3° off [1 0 −1 0], 59° from pointing at a bonded neighbour)", "series": ["Displacing N, bonded to 4 Ga, in GaN (wurtzite structure), as the kick's direction (indexed in hexagonal axes) changes", "Displacing an atom X, bonded to 4 A, in crystals AX of the wurtzite structure, with the kick's direction fixed (about 3° off [1 0 −1 0], 59° from pointing at a bonded neighbour), as the crystal changes"], "method": "Born–Oppenheimer molecular dynamics in r²SCAN, in VASP (plane waves to 400 eV, the PAW files Ga_d_GW, N_GW_new, the Γ point alone, no spin, and Gaussian smearing of 0.1 eV), in a cell of 192 atoms at the lattice constants of r²SCAN. One atom of the relaxed crystal is given the kick, and our own velocity Verlet integrator moves the atoms on VASP's forces. Friction on the half of the atoms that lie farthest from the kick stands in for the rest of the crystal. A trajectory ends once every atom is back on a site of its own element, though not necessarily its first one, or once the damage has stopped changing. What is left is then relaxed, and counts as damage if an atom is still out of place and the cell lies over 0.5 eV above the perfect one. The kick is raised in strides of 20%, or more while no atom gets far, and the first stride that leaves damage is halved. Where an atom first went over 1.8 bonds and came back, at under two thirds of the threshold, the kicks 9.5% on either side are tried too.", "limits": "The nuclei are classical and start at rest, with no thermal or zero-point motion, which would blur the threshold. The electrons stay in their lowest state without spin, so excited states and doping play no part. The cell as a whole is neutral, though a vacancy and an interstitial in it can take opposite charges. Damage counts as lasting if it's still there at the end, however small the barrier to its healing, so much of it may not survive at room temperature. A stronger kick doesn't always leave more damage, and a narrow window of damage can be missed between the kicks that were tried, or below them.", "tests_of_the_method": "The cell's size, the friction and the rules for ending a trajectory were tested without DFT, on 180 thresholds in eight classical models of Si, diamond, SiC, GaN, CdTe, quartz and MgO, against longer runs in cells of about 4,000 atoms with no friction, and with the damage relaxed in both. Of the thresholds for any damage, 60% were the same and 86% within 20%, but 8% differed by over a factor of 1.5, and those for a vacancy and an interstitial did about as well. In the same models a search in steps of 9.5% found a lower window of damage in a tenth of the cases, a median 30% lower. The PAW files' errors at short range are from two free atoms' energy in r²SCAN, in VASP at 400 eV, less that with all electrons, in PySCF. Of 24 relaxed vacancy–interstitial pairs that were drawn at random (in Al2O3, AlN, GaAs, Ge, MgO, Si3N4, SiC, SiGe, SiO2), and run for 0.5 ps at about 250 K, 24 lasted. ", "lab_check": "In tetrahedral semiconductors this method passed its check against measurements. It sets r²SCAN's least threshold for a vacancy and an interstitial, over 10 to 16 directions, against one study's least threshold for each atom, as measured by irradiation with electrons: Si in Si, 10.4 against 12.9 eV (−19%, Loferski and Rappaport, Phys. Rev. 111, 432 (1958)); Ge in Ge, 9.52 against 14.5 eV (−34%, Loferski and Rappaport, Phys. Rev. 111, 432 (1958)); C in diamond, 31.1 against 35 eV (−11%, Phys. Rev. B 14, 3690 (1976)); C in SiC (3C), 18 against 21 eV (−14%, Limoge, C. R. Physique 9, 370 (2008)); As in GaAs, 10.4 against 10 eV (+4%, Barry et al., IEEE Trans. Nucl. Sci. 37, 1726 (1990)); P in InP, 10.4 against 8 eV (+30%, Massarani and Bourgoin, Phys. Rev. B 34, 2470 (1986)); Ga in GaN, 23.7 against 19 eV (+25%, IEEE Trans. Nucl. Sci. (2002)). The median error is 19%, against a pass mark of 25%. Of the 13 pairs whose measured values differ by a factor of 1.5 or more, 11 are in the right order, against a mark of 80%, and the error in their log ratios is 32% of those ratios' size, against a mark of 50%. Our rule for an empty site was changed after InP's first results had been seen. That is 7 of the 14 atoms that were planned, and the rest were left out for their cost and their little use in chips. Indium in InP wasn't among them, as its two measurements disagree (3 to 4 eV, and 6.7), but our 10.4 eV is at least 55% over both, and with 6.7 the pairs' order would just miss its mark. Our damage may be among any element and has to last only a picosecond or less, whereas a measurement is put down to one element, and sees only defects that last far longer.", "crystal_in_r²SCAN": {"name": "GaN (wurtzite structure)", "axes_in_which_directions_are_indexed_Å": {"a": [3.188, 0.0, 0.0], "b": [-1.594, 2.761, 0.0], "c": [0.0, 0.0, 5.192]}, "volume_per_atom_Å³": 11.42, "masses_Da": {"Ga": 69.72, "N": 14.01}, "shortest_distance_between_the_supercell's_images_Å": 14.1, "the_struck_atom's_bonds_Å": {"Ga": [1.95, 1.95, 1.95, 1.96]}, "the_struck_atom's_Bader_charge": -1.6, "mean_Bader_charges": {"Ga": 1.6, "N": -1.6}}, "direction": {"name": "about 3° off [1 0 −1 0], 59° from pointing at a bonded neighbour", "unit_vector": [0.848, 0.528, 0.041], "atoms_near_its_line": [{"element": "Ga", "ahead_Å": 0.89, "aside_Å": 1.73}, {"element": "Ga", "ahead_Å": 1.0, "aside_Å": 1.67}, {"element": "N", "ahead_Å": 2.7, "aside_Å": 1.69}, {"element": "N", "ahead_Å": 2.81, "aside_Å": 1.51}, {"element": "Ga", "ahead_Å": 3.7, "aside_Å": 0.5}]}, "threshold_displacement_energy_in_r²SCAN": {"for_any_lasting_damage": {"eV": 19.7, "between_eV": [18.8, 20.6]}, "for_a_vacancy_and_an_interstitial": {"eV": 19.7, "between_eV": [18.8, 20.6]}, "about": "Each is the middle of the two kicks that it lies between. The second needs an empty site: one that is left over when as many sites as possible are each given an atom of their own, within 0.8 of their shortest bond, or 0.65 for an atom of another element that has a nearer site. The second is usually sought up to three times the first, or 153 eV. The first also counts switched bonds and swapped atoms, if they cost over 0.5 eV. Either counts damage among any of the crystal's elements, and not only the struck one."}, "kicks_tried_in_r²SCAN": [{"kick_eV": 11.9, "outcome": "no damage: the crystal healed", "farthest_move_of_the_struck_atom_Å": 2.24, "most_kinetic_energy_of_another_atom_eV": 1.8, "fs": 142, "steps": 67, "drift_in_energy_as_percent_of_the_kick": 1.3}, {"kick_eV": 14.3, "outcome": "no damage: the crystal healed", "farthest_move_of_the_struck_atom_Å": 3.25, "most_kinetic_energy_of_another_atom_eV": 2.0, "fs": 250, "steps": 117, "drift_in_energy_as_percent_of_the_kick": 2.8}, {"kick_eV": 17.2, "outcome": "no damage: the crystal healed", "farthest_move_of_the_struck_atom_Å": 3.44, "most_kinetic_energy_of_another_atom_eV": 2.2, "fs": 231, "steps": 124, "drift_in_energy_as_percent_of_the_kick": 2.4}, {"kick_eV": 18.8, "outcome": "no damage: the crystal healed, after 2 N atoms had changed places", "farthest_move_of_the_struck_atom_Å": 4.04, "most_kinetic_energy_of_another_atom_eV": 4.6, "fs": 423, "steps": 176, "drift_in_energy_as_percent_of_the_kick": -1.1}, {"kick_eV": 20.6, "outcome": "damage (empty sites: 1 N; atoms between sites or sharing one: 2 N)", "farthest_move_of_the_struck_atom_Å": 5.12, "most_kinetic_energy_of_another_atom_eV": 2.4, "stored_energy_eV": 8.15, "fs": 555, "steps": 198, "drift_in_energy_as_percent_of_the_kick": 0.3}], "course_of_the_weakest_damaging_kick_in_r²SCAN": {"kick_eV": 20.6, "columns": ["fs", "the struck atom's distance from its site, Å", "its kinetic energy, eV", "the cell's potential energy, eV"], "rows": [[2.67, 0.44, 19.21, 1.41], [4.02, 0.66, 17.95, 2.67], [5.39, 0.87, 16.64, 3.95], [8.28, 1.29, 14.18, 6.26], [11.4, 1.7, 11.17, 8.97], [17.7, 2.41, 6.63, 12.79], [26.18, 2.79, 4.38, 12.41], [38.98, 2.98, 0.77, 15.34], [59.05, 3.43, 1.71, 15.24], [87.85, 4.56, 1.09, 16.31], [130.68, 4.73, 0.02, 14.66], [195.51, 4.73, 0.12, 14.98], [292.6, 4.62, 0.1, 13.43], [439.21, 4.55, 0.03, 12.48]], "highest_potential_energy": {"eV": 16.63, "as_percent_of_the_kick": 81, "fs": 48.8, "the_struck_atom's_distance_from_its_site_Å": 3.13}, "most_kinetic_energy_of_another_atom": {"element": "Ga", "eV": 2.35, "fs": 26.2}, "closest_approaches_Å": {"Ga–Ga": 2.68, "Ga–N": 1.42, "N–N": 1.35}, "error_of_the_PAW_files_for_two_free_atoms_that_close_as_percent_of_the_kick": {"Ga–N": 1.0, "N–N": 0.2}}, "what_it_leaves_in_r²SCAN": {"kick_eV": 20.6, "the_struck_atom_ends": "sharing a site of N with an atom of N, 4.4 Å from its start", "empty_sites": [{"element": "N", "from_the_struck_atom's_site_Å": 0.0}], "atoms_out_of_place": 2, "those_atoms": [{"atom": "the struck N (number 2)", "moved_Å": 4.36, "nearest_site": "N", "from_that_site_Å": 0.85, "from_the_nearest_empty_site_or_its_periodic_image_Å": 4.36, "shares_that_site_with_number": 19, "neighbours_Å": [["N", 1.45], ["Ga", 1.85], ["Ga", 1.85], ["Ga", 2.24]]}, {"atom": "another N (number 19)", "moved_Å": 0.64, "nearest_site": "N", "from_that_site_Å": 0.64, "from_the_nearest_empty_site_or_its_periodic_image_Å": 4.44, "shares_that_site_with_number": 2, "neighbours_Å": [["N", 1.45], ["Ga", 1.82], ["Ga", 1.82]]}], "atoms_that_took_a_like_atom's_site": 0, "stored_energy_eV": 8.15, "stored_as_percent_of_the_kick": 40}, "energies_by_method": {"about": "Single points in VASP, without spin, on the r²SCAN structures from the kick of 20.6 eV, each less the perfect cell's energy in the same method. They show how far the methods agree on the energies behind the threshold, and aren't thresholds themselves.", "potential_energy_of_its_highest_frame": {"r²SCAN": {"eV": 16.63}, "PBEsol": {"eV": 15.47, "percent_over_r²SCAN": -7.0}, "RPBE": {"eV": 15.99, "percent_over_r²SCAN": -3.9}, "HSE06": {"eV": 16.7, "percent_over_r²SCAN": 0.4}, "with_other_settings": {"r²SCAN on four k-points": {"eV": 16.75, "percent_over_r²SCAN": 0.7}, "r²SCAN at 900 eV, with the PAW files Ga_d_GW, N_h_GW": {"eV": 16.63, "percent_over_r²SCAN": 0.0}}, "the_methods_agree_on_its_sign": true}, "energy_stored_in_the_relaxed_damage": {"r²SCAN": {"eV": 8.15}, "PBEsol": {"eV": 7.4, "percent_over_r²SCAN": -9.3}, "RPBE": {"eV": 7.73, "percent_over_r²SCAN": -5.2}, "HSE06": {"eV": 8.02, "percent_over_r²SCAN": -1.6}, "with_other_settings": {"r²SCAN on four k-points": {"eV": 8.28, "percent_over_r²SCAN": 1.6}, "r²SCAN at 900 eV, with the PAW files Ga_d_GW, N_h_GW": {"eV": 8.12, "percent_over_r²SCAN": -0.4}}, "the_methods_agree_on_its_sign": true}, "spin": "In r²SCAN, a start from parallel moments on the atoms around the damage finds no lower state with spin."}, "projectiles_from_r²SCAN's_threshold_for_any_damage": {"about": "The least energy with which each could hand a free atom of this element 19.7 eV, in one head-on collision. These aren't a real ion's thresholds: it loses energy on its way in and pushes on several atoms at once, but in a compound can hand on more by way of another element's atom.", "ions_eV": {"H": 78.6, "He": 28.5, "B": 20.0, "F": 20.2, "Ar": 25.6, "As": 37.1, "Xe": 56.5}, "electron_keV": 113.0}, "structures": {"about": "Lengths are in Å, positions are Cartesian, and atoms are counted from 0.", "primitive_cell": {"symbols": ["Ga", "Ga", "N", "N"], "cell": [[3.1878, 0.0, 0.0], [-1.5939, 2.7608, 0.0], [0.0, 0.0, 5.1916]], "positions": [[0.0, 1.8405, 0.0001], [1.5939, 0.9203, 2.5959], [0.0, 1.8405, 1.956], [1.5939, 0.9203, 4.5518]]}, "struck_atom_of_the_primitive_cell": 2, "supercell_in_primitive_vectors": [[3, 3, -2], [-3, -3, -2], [1, 5, 0]], "struck_atom_of_the_supercell": {"number": 2, "starts_at": [-3.188, -3.681, -8.427]}, "supercell_after_the_kick_of_20.6_eV": {"symbols": ["Ga", "Ga", "N", "N", "Ga", "Ga", "N", "N", "Ga", "Ga", "N", "N", "Ga", "Ga", "N", "N", "Ga", "Ga", "N", "N", "Ga", "Ga", "N", "N", "Ga", "Ga", "N", "N", "Ga", "Ga", "N", "N", "Ga", "Ga", "N", "N", "Ga", "Ga", "N", "N", "Ga", "Ga", "N", "N", "Ga", "Ga", "N", "N", "Ga", "Ga", "N", "N", "Ga", "Ga", "N", "N", "Ga", "Ga", "N", "N", "Ga", "Ga", "N", "N", "Ga", "Ga", "N", "N", "Ga", "Ga", "N", "N", "Ga", "Ga", "N", "N", "Ga", "Ga", "N", "N", "Ga", "Ga", "N", "N", "Ga", "Ga", "N", "N", "Ga", "Ga", "N", "N", "Ga", "Ga", "N", "N", "Ga", "Ga", "N", "N", "Ga", "Ga", "N", "N", "Ga", "Ga", "N", "N", "Ga", "Ga", "N", "N", "Ga", "Ga", "N", "N", "Ga", "Ga", "N", "N", "Ga", "Ga", "N", "N", "Ga", "Ga", "N", "N", "Ga", "Ga", "N", "N", "Ga", "Ga", "N", "N", "Ga", "Ga", "N", "N", "Ga", "Ga", "N", "N", "Ga", "Ga", "N", "N", "Ga", "Ga", "N", "N", "Ga", "Ga", "N", "N", "Ga", "Ga", "N", "N", "Ga", "Ga", "N", "N", "Ga", "Ga", "N", "N", "Ga", "Ga", "N", "N", "Ga", "Ga", "N", "N", "Ga", "Ga", "N", "N", "Ga", "Ga", "N", "N", "Ga", "Ga", "N", "N", "Ga", "Ga", "N", "N"], "cell": [[4.7818, 8.2823, -10.3832], [-4.7818, -8.2823, -10.3832], [-4.7818, 13.8038, 0.0]], "positions": [[-3.14, -3.69, -10.47], [-1.61, -4.61, -7.79], [0.03, -1.4, -10.29], [-1.6, -4.6, -5.85], [-4.8, -0.92, -10.38], [-3.24, -1.79, -7.7], [-4.81, -0.93, -8.42], [-3.2, -1.86, -5.79], [-6.39, 1.84, -10.39], [-4.79, 0.93, -7.78], [-6.38, 1.84, -8.43], [-4.78, 0.92, -5.82], [-7.99, 4.57, -10.38], [-6.38, 3.68, -7.78], [-7.97, 4.59, -8.43], [-6.37, 3.67, -5.83], [-1.59, -0.91, -15.58], [0.01, -1.92, -13.11], [-1.59, -0.9, -13.64], [-0.11, -2.39, -11.35], [-1.7, -0.75, -10.26], [0.02, -1.8, -8.09], [-1.72, -0.86, -8.31], [0.01, -1.84, -5.93], [-1.55, -0.93, -5.23], [-0.01, -1.84, -2.61], [-1.6, -0.92, -3.25], [-0.01, -1.84, -0.65], [-3.19, 1.84, -15.58], [-1.59, 0.93, -12.98], [-3.19, 1.84, -13.62], [-1.63, 1.01, -11.03], [-3.21, 1.88, -10.37], [-1.61, 0.97, -7.73], [-3.2, 1.86, -8.41], [-1.59, 0.95, -5.79], [-3.2, 1.85, -5.17], [-1.6, 0.92, -2.6], [-3.2, 1.84, -3.22], [-1.6, 0.93, -0.64], [-4.79, 4.59, -10.39], [-3.2, 3.69, -7.78], [-4.8, 4.6, -8.43], [-3.19, 3.69, -5.82], [-4.79, 4.6, -5.18], [-3.19, 3.68, -2.59], [-4.79, 4.6, -3.23], [-3.17, 3.68, -0.64], [-6.41, 7.26, -10.38], [-4.78, 6.44, -7.78], [-6.4, 7.35, -8.42], [-4.78, 6.44, -5.83], [0.01, 1.83, -15.58], [1.6, 0.92, -12.98], [0.0, 1.84, -13.62], [1.65, 1.01, -11.04], [0.02, 1.83, -10.38], [1.62, 0.97, -7.73], [0.0, 1.83, -8.42], [1.6, 0.94, -5.79], [0.01, 1.86, -5.16], [1.59, 0.9, -2.6], [0.0, 1.85, -3.21], [1.56, 0.87, -0.65], [0.0, 1.83, -0.01], [1.59, 0.9, 2.6], [0.02, 1.86, 1.95], [1.6, 0.92, 4.55], [-1.58, 4.59, -15.58], [0.0, 3.67, -12.97], [-1.59, 4.58, -13.62], [0.01, 3.67, -11.02], [-1.58, 4.57, -10.38], [0.0, 3.68, -7.79], [-1.6, 4.59, -8.42], [0.0, 3.69, -5.83], [-1.59, 4.6, -5.19], [0.0, 3.69, -2.6], [-1.59, 4.6, -3.23], [0.02, 3.69, -0.62], [-3.19, 7.35, -15.57], [-1.59, 6.42, -12.98], [-3.18, 7.33, -13.63], [-1.57, 6.4, -11.03], [-3.16, 7.28, -10.38], [-1.59, 6.43, -7.78], [-3.19, 7.34, -8.42], [-1.59, 6.44, -5.82], [-3.19, 7.36, -5.19], [-1.59, 6.44, -2.6], [-3.19, 7.36, -3.23], [-1.6, 6.44, -0.64], [-4.78, 10.09, -15.63], [-3.2, 9.17, -12.99], [-4.78, 10.03, -13.71], [-3.12, 9.07, -11.04], [-4.78, 9.85, -10.42], [-3.2, 9.19, -7.79], [-4.81, 10.06, -8.47], [-3.19, 9.2, -5.84], [-4.77, 10.16, -5.24], [-3.2, 9.21, -2.6], [-4.79, 10.13, -3.26], [-3.2, 9.2, -0.64], [1.61, 4.59, -15.54], [3.19, 3.69, -12.98], [1.59, 4.6, -13.6], [3.2, 3.72, -11.03], [1.59, 4.62, -10.39], [3.18, 3.7, -7.79], [1.59, 4.62, -8.43], [3.18, 3.67, -5.85], [1.6, 4.61, -5.19], [3.19, 3.66, -2.61], [1.6, 4.61, -3.22], [3.12, 3.52, -0.64], [-0.02, 7.37, -15.55], [1.59, 6.46, -12.98], [-0.01, 7.37, -13.61], [1.59, 6.46, -11.02], [-0.01, 7.37, -10.39], [1.59, 6.46, -7.79], [-0.01, 7.37, -8.43], [1.6, 6.44, -5.83], [0.01, 7.36, -5.18], [1.64, 6.45, -2.58], [0.02, 7.35, -3.22], [1.6, 6.46, -0.59], [-1.6, 10.12, -15.57], [-0.01, 9.21, -12.97], [-1.61, 10.12, -13.61], [-0.01, 9.21, -11.01], [-1.62, 10.12, -10.38], [-0.01, 9.21, -7.78], [-1.61, 10.13, -8.42], [0.01, 9.2, -5.83], [-1.59, 10.11, -5.18], [0.0, 9.2, -2.59], [-1.59, 10.11, -3.23], [0.0, 9.2, -0.63], [-3.18, 12.88, -15.58], [-1.62, 11.96, -12.96], [-3.18, 12.89, -13.64], [-1.59, 11.97, -11.01], [-3.02, 13.05, -10.25], [-1.53, 11.96, -7.74], [-3.05, 12.97, -8.3], [-1.56, 11.95, -5.79], [-3.2, 12.87, -5.24], [-1.61, 11.96, -2.61], [-3.2, 12.87, -3.26], [-1.61, 11.95, -0.64], [3.18, 7.37, -10.38], [4.78, 6.45, -7.78], [3.19, 7.38, -8.43], [4.78, 6.44, -5.83], [1.59, 10.12, -10.38], [3.19, 9.22, -7.79], [1.59, 10.12, -8.43], [3.2, 9.21, -5.84], [0.02, 12.88, -10.38], [1.63, 11.96, -7.79], [0.05, 12.88, -8.42], [1.62, 11.96, -5.83], [0.02, 12.88, -5.18], [1.59, 11.96, -2.59], [0.0, 12.87, -3.23], [1.58, 11.98, -0.64], [-1.59, 15.64, -15.58], [0.0, 14.72, -12.98], [-1.59, 15.65, -13.63], [0.0, 14.73, -11.02], [-1.56, 15.71, -10.38], [0.0, 14.73, -7.79], [-1.57, 15.68, -8.43], [0.0, 14.72, -5.84], [-1.58, 15.64, -5.18], [0.0, 14.71, -2.6], [-1.6, 15.62, -3.23], [0.0, 14.7, -0.64], [3.2, 12.89, -10.38], [4.85, 11.98, -7.8], [3.24, 12.88, -8.43], [4.81, 11.96, -5.84], [1.59, 15.65, -10.39], [3.17, 14.72, -7.78], [1.59, 15.64, -8.44], [3.19, 14.71, -5.83], [0.0, 18.42, -10.38], [1.59, 17.48, -7.8], [0.0, 18.42, -8.43], [1.61, 17.47, -5.85]]}}, "run_times": ["r²SCAN relaxation of the crystal's own cell in VASP (4 atoms): 282 s on 16 vCPUs (AMD EPYC).", "r²SCAN relaxation in VASP (192 atoms): 1,568 s on 32 vCPUs (AMD EPYC).", "a leg of a r²SCAN trajectory in VASP, 13 runs (192 atoms): 1,645 to 7,717 s each on 32 vCPUs (AMD EPYC, Intel Xeon).", "r²SCAN relaxation after a trajectory, in VASP (192 atoms): 2,139 s on 32 vCPUs (AMD EPYC).", "single points in VASP (r²SCAN, PBEsol, RPBE), 3 runs (192 atoms): 431 to 526 s each on 32 vCPUs (AMD EPYC, Intel Xeon).", "single point in VASP (r²SCAN), 7 runs (192 atoms): 779 to 1,922 s each on 32 vCPUs (AMD EPYC, Intel Xeon).", "single points in VASP (r²SCAN, HSE06), 3 runs (192 atoms): 3,949 to 5,027 s each on 32 vCPUs (AMD EPYC).", "r²SCAN single point in VASP, with Bader's charges by critic2 (192 atoms): 369 s on 32 vCPUs (AMD EPYC)."]}